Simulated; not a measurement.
{"formula": "V2CrGa", "space_group": "P4/mmm", "property": "magnetic ordering temperature, exchange couplings and magnons", "method": {"name": "r²SCAN linear response, with a classical Monte Carlo", "program": "The DFT code and UppASD 6.0.2"}, "notes": ["The spins are turned slightly, with all the electrons free to relax, and the energy is mapped on E = −Σ J e·e over pairs of unit vectors, so a positive J favours parallel spins.", "The model leaves out anisotropy, which can hold a collinear order against a small gain.", "The Curie–Weiss temperature is much rougher than an ordering temperature, and can have the wrong sign where couplings compete.", "A coupling's neighbours are the number of such pairs that an atom of its first site has, on average.", "The remaining notes are on the crystal's structure and ground state.", "r²SCAN puts the magnetic metals Cr, Fe and Co too low in energy beside many of their compounds, so one that has been made can seem unstable, most of all where that element is among its competing phases.", "r²SCAN can give a metal moments that are too large, or that the real one lacks, and can choose the wrong order.", "r²SCAN's large moments on V made several metals' volumes over 5% too large in our tests."], "caution": "Some of these results are doubtful; see the notes after them.", "structure": {"cell": {"a": 3.093, "c": 5.693}, "sites": [["V", "2g", 0, 0, 0.2371], ["Cr", "1c", 0.5, 0.5, 0], ["Ga", "1d", 0.5, 0.5, 0.5]], "relaxed_in": "r²SCAN", "starting_structure": "a calculated one from the Alexandria database"}, "values": {"neel_temperature_K": null, "mean_field_temperature_K": null, "curie_weiss_temperature_K": -409, "model_keeps_the_order": false, "magnon_bandwidth_meV": null, "mean_spins_with_what_they_induce_μB": {"V": 1.85, "Cr": 1.53}, "chief_couplings": [{"pair": "V–Cr", "distance_Å": 2.57, "neighbours": 4, "spins": "opposed", "J_meV": -90.8}, {"pair": "V–Cr", "distance_Å": 4.86, "neighbours": 4, "spins": "parallel", "J_meV": 6.5}, {"pair": "V–V", "distance_Å": 2.7, "neighbours": 1, "spins": "parallel", "J_meV": -65.7}, {"pair": "V–V", "distance_Å": 2.99, "neighbours": 1, "spins": "opposed", "J_meV": -22.0}, {"pair": "V–V", "distance_Å": 3.09, "neighbours": 4, "spins": "parallel", "J_meV": 24.3}, {"pair": "V–V", "distance_Å": 4.11, "neighbours": 4, "spins": "parallel", "J_meV": 4.7}, {"pair": "V–V", "distance_Å": 4.3, "neighbours": 4, "spins": "opposed", "J_meV": 22.5}, {"pair": "V–V", "distance_Å": 4.37, "neighbours": 4, "spins": "parallel", "J_meV": 15.9}, {"pair": "Cr–Cr", "distance_Å": 3.09, "neighbours": 4, "spins": "parallel", "J_meV": -14.1}, {"pair": "Cr–Cr", "distance_Å": 4.37, "neighbours": 4, "spins": "parallel", "J_meV": -7.5}]}, "ground_state": {"method": "r²SCAN", "program": "dft", "energy_above_hull_meV_per_atom": 73, "magnetic_order": "antiferromagnetic"}, "notes_on_the_results": {"notes": ["The state that began with all its spins parallel has lost its moments, and lies 36 meV per spin above this order in r²SCAN, which is far less than parallel spins do in the model. So its spins don't follow the model, and none of these values can be relied on.", "In this calculation it is a metal.", "All of one atom's couplings add up to: V +421, Cr +656 meV. In such a sum each counts as positive where it favours this order. The model fades them out between 12 and 24 Å, and each sum is of the faded ones, though the chief couplings are given whole. In the model, parallel spins lie 330 meV per spin above this order, with the structure held.", "Cooled in UppASD, the model ends in another collinear order, 30 meV per spin below this order. That gain is 10.9% of the cooled state's energy. In that state the V–V pairs at 4.30 Å that are opposed in this order have a mean cosine of +1.00, and the V–Cr pairs at 4.86 Å that are parallel in this order have a mean cosine of −1.00.", "In a classical Monte Carlo (UppASD) the cooled state orders at 1580 K, against 2170 K in mean field. Since that state isn't the collinear order that was calculated, neither of its temperatures is given as a value. Couplings from small turns may not hold so far from the calculated order, so they suggest only that turning some spins would lower it.", "The response is on a k-mesh of 972 points, with a smearing of 0.1 eV.", "A metal's distant couplings converge slowly. In our test on 142 metals of up to 16 atoms, by the force theorem, a k-mesh 1.5 times as fine, with the couplings faded out by 36 Å, changed the mean-field temperature by a median 1%. It changed those stiffnesses and magnon speeds that we would give as values by a median 3%, and one in ten by over 14%, and it reversed the order's stability against small turns in 9 of the metals.", "The remaining notes are on the crystal's structure and ground state.", "Another structure of this formula, one from OQMD in space group Ama2, lies 26 meV per atom below the crystal."]}, "run_times": {"this_property": ["r²SCAN single point (8 atoms, 144 k-points, spin-polarised, light settings): 12 s on 4 vCPUs (Intel Xeon).", "r²SCAN single point with exchange couplings (8 atoms, 972 k-points, spin-polarised): 6.3 min on 8 vCPUs (Intel Xeon).", "UppASD, classical Heisenberg Monte Carlo temperature scan with the model's ground state (6 spins and 9,576 couplings per cell, supercells of some thousands of spins): 37 min on 4 vCPUs (Intel Xeon).", "Together these used 3.3 vCPU-hours."]}}